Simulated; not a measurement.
{"formula": "YZrSi", "space_group": "P4/nmm", "property": "magnetic ground state among collinear orders", "method": {"name": "r²SCAN", "program": "dft", "known_error": "On metals with no moment on V to Ni or in an f shell in our tests, it told rightly whether a magnet has a net moment or is an antiferromagnet in 4 of 7, gave moments to 7 of 18 that have no magnetic order, and made weak magnets' moments several times too large. Its competing phases and elements may have used any of our builds. Put on one zero, their energies agreed within 0.13 meV per atom in nine of ten, but about one magnetic run in fifty ended in another state."}, "notes": ["The moments are spins alone, and a site's is that within a sphere whose radius is about 0.4 of its atom's shortest bond.", "The polarisation is averaged over about 0.1 eV."], "caution": "Some of these results are doubtful; see the notes after them.", "values": {"magnetic_order": "ferrimagnetic", "kind_of_order_is_decided_in_this_method": false, "net_moment_μB_per_formula_unit": 0.0, "site_moments_μB": {"Y": 0.05, "Zr": -0.08}, "spin_polarisation_at_fermi_level_percent": 14, "list_of_orders": [{"order": "parallel spins", "energy_meV_per_magnetic_atom": 0}, {"order": "no moments", "energy_meV_per_magnetic_atom": 0.4}]}, "structure": {"origin_choice": 2, "cell": {"a": 4.183, "c": 7.839}, "sites": [["Y", "2c", 0.25, 0.25, 0.3488], ["Zr", "2a", 0.75, 0.25, 0], ["Si", "2c", 0.25, 0.25, 0.7436]], "relaxed_in": "r²SCAN", "starting_structure": "a calculated one from the Alexandria database"}, "ground_state": {"method": "r²SCAN", "program": "dft", "energy_above_hull_meV_per_atom": 44}, "notes_on_the_results": {"notes": ["By their coarse meshes of k-points, the list's energies can be several meV off.", "The magnetic order is undecided, since the lowest states are too close to rank with confidence. The values are for one of them. Spins are parallel out to 2.96 Å, and opposed in all of the Y–Zr pairs at 3.44 Å and in none of the Y–Y pairs at 3.79 Å. DFT often gives a metal weak moments that the real one lacks, so this one's may not be real.", "This is the lowest state found from seven collinear starts. The list's distances and energies, per Y or Zr atom, are from rougher runs with fewer k-points, on the structure relaxed from parallel spins. With the full k-points, and relaxed only where that promised a gain, the best other state whose large spins aren't parallel lies 0.1 meV per Y or Zr atom higher."]}}